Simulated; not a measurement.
{"series": "Core levels after adsorption of Hf(NEtMe)4 on Ru(0001)", "what_changes": "how the surface is ended", "about": "These values are gathered from the members' own records, and the series may have further members that aren't given here. A pair of members is compared in the methods that have both. The methods disagree on it if two put it in opposite orders, each by more than any stated margin, and it's otherwise too close to tell if one is within that margin. Signs are counted likewise. A percentage is null where the mean size is within the margin. Agreement between methods doesn't show that they're right.", "quantities": [{"quantity": "Hf 4f7/2 binding energy from the Fermi level, in eV", "methods_and_checks": ["Plane-wave PAW DFT in VASP 6.6.1, as the difference of total energies with and without a core hole, corrected on a surface for the hole's periodic images. Each functional takes the same structure, which r²SCAN+rVV10 in our DFT code relaxed, mostly from a learned potential's proposal. Each element's binding energies are tied to one measured line, so the functionals' agreement on their size shows little, and it's their changes between members that test them. The runs have a frozen core, and on our test molecules r²SCAN's 2p shifts of Al, Si, P and S were on average 6 to 7% larger than all-electron PySCF's, by up to 0.6 eV, and some metals' were off by as large a share or more. A small shift whose initial- and final-state parts nearly cancel can be off by a larger one. A member with unlike atoms of an element gives the sort that its note names. Unless the quantity names an element, that atom can be of another element from one member to the next, as the one that binds comes first. Outside metals each face has its own zero, its vacuum level, so a change of binding energy between faces includes that of their potentials, and spectra wouldn't show it as it stands. Members can differ in their site and coverage, and their own records have the known errors."], "members": [{"member": "bare Ru(0001)", "note": "4f7/2 of Hf in Hf(NEtMe)4, bonded to 4 N, and to 2 Ru of the surface; its sort is unchecked against measurements", "r²SCAN": 15.22, "RPBE": 15.1, "PBEsol": 14.97}, {"member": "Ru(0001), with a quarter layer of O in hcp hollows (2×2)", "note": "4f7/2 of Hf in Hf(NEtMe)4, bonded to 4 N, and to O of the surface; its own record has a doubt; its sort is unchecked against measurements", "r²SCAN": 15.67, "RPBE": 15.53, "PBEsol": 15.35}], "agreement": {"margin": 0.1, "all methods": {"on_each_member's_sign": {"agree": 2, "disagree": 0}, "on_each_pair's_order": {"agree": 1, "disagree": 0}}, "RPBE against r²SCAN": {"on_each_member's_sign": {"agree": 2, "disagree": 0}, "on_each_pair's_order": {"agree": 1, "disagree": 0}, "mean_difference": -0.13, "mean_absolute_difference_as_percent_of_the_mean_size": 0.8, "mean_absolute_difference_in_changes_between_members_as_percent_of_their_mean_size": 4.4}, "PBEsol against r²SCAN": {"on_each_member's_sign": {"agree": 2, "disagree": 0}, "on_each_pair's_order": {"agree": 1, "disagree": 0}, "mean_difference": -0.285, "mean_absolute_difference_as_percent_of_the_mean_size": 1.8, "mean_absolute_difference_in_changes_between_members_as_percent_of_their_mean_size": 15.6}}}, {"quantity": "shift from free Hf(NEtMe)4's Hf bonded to 4 N, in eV", "methods_and_checks": ["Plane-wave PAW DFT in VASP 6.6.1, as the difference of total energies with and without a core hole, corrected on a surface for the hole's periodic images. Each functional takes the same structure, which r²SCAN+rVV10 in our DFT code relaxed, mostly from a learned potential's proposal. Each element's binding energies are tied to one measured line, so the functionals' agreement on their size shows little, and it's their changes between members that test them. The runs have a frozen core, and on our test molecules r²SCAN's 2p shifts of Al, Si, P and S were on average 6 to 7% larger than all-electron PySCF's, by up to 0.6 eV, and some metals' were off by as large a share or more. A small shift whose initial- and final-state parts nearly cancel can be off by a larger one. A member with unlike atoms of an element gives the sort that its note names. Unless the quantity names an element, that atom can be of another element from one member to the next, as the one that binds comes first. Outside metals each face has its own zero, its vacuum level, so a change of binding energy between faces includes that of their potentials, and spectra wouldn't show it as it stands. Members can differ in their site and coverage, and their own records have the known errors."], "members": [{"member": "bare Ru(0001)", "note": "4f7/2 of Hf in Hf(NEtMe)4, bonded to 4 N, and to 2 Ru of the surface; counted from free Hf(NEtMe)4's Hf bonded to 4 N; its sort is unchecked against measurements", "r²SCAN": 0.13, "RPBE": 0.03, "PBEsol": 0.28}, {"member": "Ru(0001), with a quarter layer of O in hcp hollows (2×2)", "note": "4f7/2 of Hf in Hf(NEtMe)4, bonded to 4 N, and to O of the surface; counted from free Hf(NEtMe)4's Hf bonded to 4 N; its own record has a doubt; its sort is unchecked against measurements", "r²SCAN": 0.75, "RPBE": 0.62, "PBEsol": 0.8}], "agreement": {"margin": 0.1, "all methods": {"on_each_member's_sign": {"agree": 1, "disagree": 0, "too_close_to_tell": 1}, "on_each_pair's_order": {"agree": 1, "disagree": 0}}, "RPBE against r²SCAN": {"on_each_member's_sign": {"agree": 1, "disagree": 0, "too_close_to_tell": 1}, "on_each_pair's_order": {"agree": 1, "disagree": 0}, "mean_difference": -0.115, "mean_absolute_difference_as_percent_of_the_mean_size": 26.1, "mean_absolute_difference_in_changes_between_members_as_percent_of_their_mean_size": 4.8}, "PBEsol against r²SCAN": {"on_each_member's_sign": {"agree": 2, "disagree": 0}, "on_each_pair's_order": {"agree": 1, "disagree": 0}, "mean_difference": 0.1, "mean_absolute_difference_as_percent_of_the_mean_size": 22.7, "mean_absolute_difference_in_changes_between_members_as_percent_of_their_mean_size": 16.1}}}, {"quantity": "N 1s binding energy from the Fermi level, in eV", "methods_and_checks": ["Plane-wave PAW DFT in VASP 6.6.1, as the difference of total energies with and without a core hole, corrected on a surface for the hole's periodic images. Each functional takes the same structure, which r²SCAN+rVV10 in our DFT code relaxed, mostly from a learned potential's proposal. Each element's binding energies are tied to one measured line, so the functionals' agreement on their size shows little, and it's their changes between members that test them. The runs have a frozen core, and on our test molecules r²SCAN's 2p shifts of Al, Si, P and S were on average 6 to 7% larger than all-electron PySCF's, by up to 0.6 eV, and some metals' were off by as large a share or more. A small shift whose initial- and final-state parts nearly cancel can be off by a larger one. A member with unlike atoms of an element gives the sort that its note names. Unless the quantity names an element, that atom can be of another element from one member to the next, as the one that binds comes first. Outside metals each face has its own zero, its vacuum level, so a change of binding energy between faces includes that of their potentials, and spectra wouldn't show it as it stands. Members can differ in their site and coverage, and their own records have the known errors."], "members": [{"member": "bare Ru(0001)", "note": "1s of N in Hf(NEtMe)4, bonded to 2 C and Hf, and to Ru of the surface; its sort is unchecked against measurements", "r²SCAN": 398.61, "RPBE": 398.63, "PBEsol": 398.76}, {"member": "Ru(0001), with a quarter layer of O in hcp hollows (2×2)", "note": "1s of N in Hf(NEtMe)4, bonded to 2 C and Hf, and to Ru of the surface; its own record has a doubt; its sort is unchecked against measurements", "r²SCAN": 397.92, "RPBE": 397.98, "PBEsol": 398.12}], "agreement": {"margin": 0.1, "all methods": {"on_each_member's_sign": {"agree": 2, "disagree": 0}, "on_each_pair's_order": {"agree": 1, "disagree": 0}}, "RPBE against r²SCAN": {"on_each_member's_sign": {"agree": 2, "disagree": 0}, "on_each_pair's_order": {"agree": 1, "disagree": 0}, "mean_difference": 0.04, "mean_absolute_difference_as_percent_of_the_mean_size": 0.0, "mean_absolute_difference_in_changes_between_members_as_percent_of_their_mean_size": 5.8}, "PBEsol against r²SCAN": {"on_each_member's_sign": {"agree": 2, "disagree": 0}, "on_each_pair's_order": {"agree": 1, "disagree": 0}, "mean_difference": 0.175, "mean_absolute_difference_as_percent_of_the_mean_size": 0.0, "mean_absolute_difference_in_changes_between_members_as_percent_of_their_mean_size": 7.2}}}, {"quantity": "shift from free Hf(NEtMe)4's N bonded to 2 C and Hf, in eV", "methods_and_checks": ["Plane-wave PAW DFT in VASP 6.6.1, as the difference of total energies with and without a core hole, corrected on a surface for the hole's periodic images. Each functional takes the same structure, which r²SCAN+rVV10 in our DFT code relaxed, mostly from a learned potential's proposal. Each element's binding energies are tied to one measured line, so the functionals' agreement on their size shows little, and it's their changes between members that test them. The runs have a frozen core, and on our test molecules r²SCAN's 2p shifts of Al, Si, P and S were on average 6 to 7% larger than all-electron PySCF's, by up to 0.6 eV, and some metals' were off by as large a share or more. A small shift whose initial- and final-state parts nearly cancel can be off by a larger one. A member with unlike atoms of an element gives the sort that its note names. Unless the quantity names an element, that atom can be of another element from one member to the next, as the one that binds comes first. Outside metals each face has its own zero, its vacuum level, so a change of binding energy between faces includes that of their potentials, and spectra wouldn't show it as it stands. Members can differ in their site and coverage, and their own records have the known errors."], "members": [{"member": "bare Ru(0001)", "note": "1s of N in Hf(NEtMe)4, bonded to 2 C and Hf, and to Ru of the surface; counted from free Hf(NEtMe)4's N bonded to 2 C and Hf; its sort is unchecked against measurements", "r²SCAN": 0.91, "RPBE": 0.8, "PBEsol": 1.0}, {"member": "Ru(0001), with a quarter layer of O in hcp hollows (2×2)", "note": "1s of N in Hf(NEtMe)4, bonded to 2 C and Hf, and to Ru of the surface; counted from free Hf(NEtMe)4's N bonded to 2 C and Hf; its own record has a doubt; its sort is unchecked against measurements", "r²SCAN": 0.38, "RPBE": 0.31, "PBEsol": 0.49}], "agreement": {"margin": 0.1, "all methods": {"on_each_member's_sign": {"agree": 2, "disagree": 0}, "on_each_pair's_order": {"agree": 1, "disagree": 0}}, "RPBE against r²SCAN": {"on_each_member's_sign": {"agree": 2, "disagree": 0}, "on_each_pair's_order": {"agree": 1, "disagree": 0}, "mean_difference": -0.09, "mean_absolute_difference_as_percent_of_the_mean_size": 14.0, "mean_absolute_difference_in_changes_between_members_as_percent_of_their_mean_size": 7.5}, "PBEsol against r²SCAN": {"on_each_member's_sign": {"agree": 2, "disagree": 0}, "on_each_pair's_order": {"agree": 1, "disagree": 0}, "mean_difference": 0.1, "mean_absolute_difference_as_percent_of_the_mean_size": 15.5, "mean_absolute_difference_in_changes_between_members_as_percent_of_their_mean_size": 3.8}}}, {"quantity": "C 1s binding energy from the Fermi level, in eV", "methods_and_checks": ["Plane-wave PAW DFT in VASP 6.6.1, as the difference of total energies with and without a core hole, corrected on a surface for the hole's periodic images. Each functional takes the same structure, which r²SCAN+rVV10 in our DFT code relaxed, mostly from a learned potential's proposal. Each element's binding energies are tied to one measured line, so the functionals' agreement on their size shows little, and it's their changes between members that test them. The runs have a frozen core, and on our test molecules r²SCAN's 2p shifts of Al, Si, P and S were on average 6 to 7% larger than all-electron PySCF's, by up to 0.6 eV, and some metals' were off by as large a share or more. A small shift whose initial- and final-state parts nearly cancel can be off by a larger one. A member with unlike atoms of an element gives the sort that its note names. Unless the quantity names an element, that atom can be of another element from one member to the next, as the one that binds comes first. Outside metals each face has its own zero, its vacuum level, so a change of binding energy between faces includes that of their potentials, and spectra wouldn't show it as it stands. Members can differ in their site and coverage, and their own records have the known errors."], "members": [{"member": "bare Ru(0001)", "note": "1s of C in Hf(NEtMe)4, bonded to 2 H, N and C; the mean of 1 at 286.12 and 3 at 285.41 in r²SCAN; its own record has a doubt; its sort is unchecked against measurements. With a hole in every cell the work function is under 2 eV, so the species probably draws too many electrons.", "r²SCAN": 285.59, "RPBE": 285.54, "PBEsol": 285.52}, {"member": "Ru(0001), with a quarter layer of O in hcp hollows (2×2)", "note": "1s of C in Hf(NEtMe)4, bonded to 2 H, N and C; the mean of 3 at 286.10 and 1 at 285.42 in r²SCAN; its own record has a doubt; its sort is unchecked against measurements. With a hole in every cell the work function is under 2 eV, so the species probably draws too many electrons.", "r²SCAN": 285.93, "RPBE": 285.94, "PBEsol": 285.9}], "agreement": {"margin": 0.1, "all methods": {"on_each_member's_sign": {"agree": 2, "disagree": 0}, "on_each_pair's_order": {"agree": 1, "disagree": 0}}, "RPBE against r²SCAN": {"on_each_member's_sign": {"agree": 2, "disagree": 0}, "on_each_pair's_order": {"agree": 1, "disagree": 0}, "mean_difference": -0.02, "mean_absolute_difference_as_percent_of_the_mean_size": 0.0, "mean_absolute_difference_in_changes_between_members_as_percent_of_their_mean_size": 17.6}, "PBEsol against r²SCAN": {"on_each_member's_sign": {"agree": 2, "disagree": 0}, "on_each_pair's_order": {"agree": 1, "disagree": 0}, "mean_difference": -0.05, "mean_absolute_difference_as_percent_of_the_mean_size": 0.0, "mean_absolute_difference_in_changes_between_members_as_percent_of_their_mean_size": 11.8}}}, {"quantity": "shift from free Hf(NEtMe)4's C bonded to 2 H, N and C, in eV", "methods_and_checks": ["Plane-wave PAW DFT in VASP 6.6.1, as the difference of total energies with and without a core hole, corrected on a surface for the hole's periodic images. Each functional takes the same structure, which r²SCAN+rVV10 in our DFT code relaxed, mostly from a learned potential's proposal. Each element's binding energies are tied to one measured line, so the functionals' agreement on their size shows little, and it's their changes between members that test them. The runs have a frozen core, and on our test molecules r²SCAN's 2p shifts of Al, Si, P and S were on average 6 to 7% larger than all-electron PySCF's, by up to 0.6 eV, and some metals' were off by as large a share or more. A small shift whose initial- and final-state parts nearly cancel can be off by a larger one. A member with unlike atoms of an element gives the sort that its note names. Unless the quantity names an element, that atom can be of another element from one member to the next, as the one that binds comes first. Outside metals each face has its own zero, its vacuum level, so a change of binding energy between faces includes that of their potentials, and spectra wouldn't show it as it stands. Members can differ in their site and coverage, and their own records have the known errors."], "members": [{"member": "bare Ru(0001)", "note": "1s of C in Hf(NEtMe)4, bonded to 2 H, N and C; the mean of 1 at 0.34 and 3 at -0.35 in r²SCAN; counted from free Hf(NEtMe)4's C bonded to 2 H, N and C; its own record has a doubt; its sort is unchecked against measurements. With a hole in every cell the work function is under 2 eV, so the species probably draws too many electrons.", "r²SCAN": -0.18, "RPBE": -0.33, "PBEsol": -0.14}, {"member": "Ru(0001), with a quarter layer of O in hcp hollows (2×2)", "note": "1s of C in Hf(NEtMe)4, bonded to 2 H, N and C; the mean of 3 at 0.48 and 1 at -0.16 in r²SCAN; counted from free Hf(NEtMe)4's C bonded to 2 H, N and C; its own record has a doubt; its sort is unchecked against measurements. With a hole in every cell the work function is under 2 eV, so the species probably draws too many electrons.", "r²SCAN": 0.32, "RPBE": 0.23, "PBEsol": 0.37}], "agreement": {"margin": 0.1, "all methods": {"on_each_member's_sign": {"agree": 2, "disagree": 0}, "on_each_pair's_order": {"agree": 1, "disagree": 0}}, "RPBE against r²SCAN": {"on_each_member's_sign": {"agree": 2, "disagree": 0}, "on_each_pair's_order": {"agree": 1, "disagree": 0}, "mean_difference": -0.12, "mean_absolute_difference_as_percent_of_the_mean_size": 48.0, "mean_absolute_difference_in_changes_between_members_as_percent_of_their_mean_size": 12.0}, "PBEsol against r²SCAN": {"on_each_member's_sign": {"agree": 2, "disagree": 0}, "on_each_pair's_order": {"agree": 1, "disagree": 0}, "mean_difference": 0.045, "mean_absolute_difference_as_percent_of_the_mean_size": 18.0, "mean_absolute_difference_in_changes_between_members_as_percent_of_their_mean_size": 2.0}}}, {"quantity": "shift from free Hf(NEtMe)4's C bonded to 3 H and N, in eV", "methods_and_checks": ["Plane-wave PAW DFT in VASP 6.6.1, as the difference of total energies with and without a core hole, corrected on a surface for the hole's periodic images. Each functional takes the same structure, which r²SCAN+rVV10 in our DFT code relaxed, mostly from a learned potential's proposal. Each element's binding energies are tied to one measured line, so the functionals' agreement on their size shows little, and it's their changes between members that test them. The runs have a frozen core, and on our test molecules r²SCAN's 2p shifts of Al, Si, P and S were on average 6 to 7% larger than all-electron PySCF's, by up to 0.6 eV, and some metals' were off by as large a share or more. A small shift whose initial- and final-state parts nearly cancel can be off by a larger one. A member with unlike atoms of an element gives the sort that its note names. Unless the quantity names an element, that atom can be of another element from one member to the next, as the one that binds comes first. Outside metals each face has its own zero, its vacuum level, so a change of binding energy between faces includes that of their potentials, and spectra wouldn't show it as it stands. Members can differ in their site and coverage, and their own records have the known errors."], "members": [{"member": "bare Ru(0001)", "note": "1s of C in Hf(NEtMe)4, bonded to 3 H and N; counted from free Hf(NEtMe)4's C bonded to 3 H and N (the mean of 4 such atoms, at 290.79 eV in r²SCAN, which lie from 290.73 to 290.92); its sort is unchecked against measurements", "r²SCAN": -0.35, "RPBE": -0.51, "PBEsol": -0.31}, {"member": "Ru(0001), with a quarter layer of O in hcp hollows (2×2)", "note": "1s of C in Hf(NEtMe)4, bonded to 3 H and N; the mean of 3 at -0.45 and 1 at 0.74 in r²SCAN; counted from free Hf(NEtMe)4's C bonded to 3 H and N (the mean of 4 such atoms, at 290.79 eV in r²SCAN, which lie from 290.73 to 290.92); its own record has a doubt; its sort is unchecked against measurements. With a hole in every cell the work function is under 2 eV, so the species probably draws too many electrons.", "r²SCAN": -0.15, "RPBE": -0.25, "PBEsol": -0.1}], "agreement": {"margin": 0.1, "all methods": {"on_each_member's_sign": {"agree": 1, "disagree": 0, "too_close_to_tell": 1}, "on_each_pair's_order": {"agree": 1, "disagree": 0}}, "RPBE against r²SCAN": {"on_each_member's_sign": {"agree": 2, "disagree": 0}, "on_each_pair's_order": {"agree": 1, "disagree": 0}, "mean_difference": -0.13, "mean_absolute_difference_as_percent_of_the_mean_size": 52.0, "mean_absolute_difference_in_changes_between_members_as_percent_of_their_mean_size": 30.0}, "PBEsol against r²SCAN": {"on_each_member's_sign": {"agree": 1, "disagree": 0, "too_close_to_tell": 1}, "on_each_pair's_order": {"agree": 1, "disagree": 0}, "mean_difference": 0.045, "mean_absolute_difference_as_percent_of_the_mean_size": 18.0, "mean_absolute_difference_in_changes_between_members_as_percent_of_their_mean_size": 5.0}}}, {"quantity": "shift from free Hf(NEtMe)4's C bonded to 3 H and C, in eV", "methods_and_checks": ["Plane-wave PAW DFT in VASP 6.6.1, as the difference of total energies with and without a core hole, corrected on a surface for the hole's periodic images. Each functional takes the same structure, which r²SCAN+rVV10 in our DFT code relaxed, mostly from a learned potential's proposal. Each element's binding energies are tied to one measured line, so the functionals' agreement on their size shows little, and it's their changes between members that test them. The runs have a frozen core, and on our test molecules r²SCAN's 2p shifts of Al, Si, P and S were on average 6 to 7% larger than all-electron PySCF's, by up to 0.6 eV, and some metals' were off by as large a share or more. A small shift whose initial- and final-state parts nearly cancel can be off by a larger one. A member with unlike atoms of an element gives the sort that its note names. Unless the quantity names an element, that atom can be of another element from one member to the next, as the one that binds comes first. Outside metals each face has its own zero, its vacuum level, so a change of binding energy between faces includes that of their potentials, and spectra wouldn't show it as it stands. Members can differ in their site and coverage, and their own records have the known errors."], "members": [{"member": "bare Ru(0001)", "note": "1s of C in Hf(NEtMe)4, bonded to 3 H and C; counted from free Hf(NEtMe)4's C bonded to 3 H and C; its sort is unchecked against measurements", "r²SCAN": -0.33, "RPBE": -0.5, "PBEsol": -0.32}, {"member": "Ru(0001), with a quarter layer of O in hcp hollows (2×2)", "note": "1s of C in Hf(NEtMe)4, bonded to 3 H and C; the mean of 3 at 0.79 and 1 at -0.32 in r²SCAN; counted from free Hf(NEtMe)4's C bonded to 3 H and C; its own record has a doubt; its sort is unchecked against measurements. With a hole in every cell the work function is under 2 eV, so the species probably draws too many electrons.", "r²SCAN": 0.51, "RPBE": 0.36, "PBEsol": 0.56}], "agreement": {"margin": 0.1, "all methods": {"on_each_member's_sign": {"agree": 2, "disagree": 0}, "on_each_pair's_order": {"agree": 1, "disagree": 0}}, "RPBE against r²SCAN": {"on_each_member's_sign": {"agree": 2, "disagree": 0}, "on_each_pair's_order": {"agree": 1, "disagree": 0}, "mean_difference": -0.16, "mean_absolute_difference_as_percent_of_the_mean_size": 38.1, "mean_absolute_difference_in_changes_between_members_as_percent_of_their_mean_size": 2.4}, "PBEsol against r²SCAN": {"on_each_member's_sign": {"agree": 2, "disagree": 0}, "on_each_pair's_order": {"agree": 1, "disagree": 0}, "mean_difference": 0.03, "mean_absolute_difference_as_percent_of_the_mean_size": 7.1, "mean_absolute_difference_in_changes_between_members_as_percent_of_their_mean_size": 4.8}}}, {"quantity": "shift from the substrate's own line, of a surface atom that the species has changed, in eV", "methods_and_checks": ["Plane-wave PAW DFT in VASP 6.6.1, as the difference of total energies with and without a core hole, corrected on a surface for the hole's periodic images. Each functional takes the same structure, which r²SCAN+rVV10 in our DFT code relaxed, mostly from a learned potential's proposal. Each element's binding energies are tied to one measured line, so the functionals' agreement on their size shows little, and it's their changes between members that test them. The runs have a frozen core, and on our test molecules r²SCAN's 2p shifts of Al, Si, P and S were on average 6 to 7% larger than all-electron PySCF's, by up to 0.6 eV, and some metals' were off by as large a share or more. A small shift whose initial- and final-state parts nearly cancel can be off by a larger one. A member with unlike atoms of an element gives the sort that its note names. Unless the quantity names an element, that atom can be of another element from one member to the next, as the one that binds comes first. Outside metals each face has its own zero, its vacuum level, so a change of binding energy between faces includes that of their potentials, and spectra wouldn't show it as it stands. Members can differ in their site and coverage, and their own records have the known errors."], "members": [{"member": "bare Ru(0001)", "note": "3d5/2 of surface Ru bonded to 9 Ru, and to N and Hf of the species; its sort is unchecked against measurements", "r²SCAN": -0.28, "RPBE": -0.27, "PBEsol": -0.25}, {"member": "Ru(0001), with a quarter layer of O in hcp hollows (2×2)", "note": "3d5/2 of surface Ru bonded to O and 9 Ru, and to N of the species; its own record has a doubt; its sort is unchecked against measurements", "r²SCAN": 0.14, "RPBE": 0.12, "PBEsol": 0.14}], "agreement": {"margin": 0.1, "all methods": {"on_each_member's_sign": {"agree": 2, "disagree": 0}, "on_each_pair's_order": {"agree": 1, "disagree": 0}}, "RPBE against r²SCAN": {"on_each_member's_sign": {"agree": 2, "disagree": 0}, "on_each_pair's_order": {"agree": 1, "disagree": 0}, "mean_difference": -0.005, "mean_absolute_difference_as_percent_of_the_mean_size": 7.1, "mean_absolute_difference_in_changes_between_members_as_percent_of_their_mean_size": 7.1}, "PBEsol against r²SCAN": {"on_each_member's_sign": {"agree": 2, "disagree": 0}, "on_each_pair's_order": {"agree": 1, "disagree": 0}, "mean_difference": 0.015, "mean_absolute_difference_as_percent_of_the_mean_size": 7.1, "mean_absolute_difference_in_changes_between_members_as_percent_of_their_mean_size": 7.1}}}]}